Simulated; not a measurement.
{"formula": "C3H6N2O4", "space_group": "P2_1/c", "property": "band gap under pressure", "method": {"name": "r²SCAN+rVV10, from cells of slightly less and more volume with the shape and atoms relaxed, at 0 K", "program": "dft", "known_error": "In our tests of r²SCAN on nine mostly stiff crystals without moments, the gap's dE/d ln V was on average 1.0 eV from the measured one and its dE/dP 7 meV per GPa, though a soft crystal's error per GPa can be many times that."}, "notes": ["Its molecules, chains or layers are only weakly bound to one another, so the modulus, and any slope per GPa, is rough.", "The remaining notes are on the crystal's structure and ground state.", "In a crystal of molecules, the gap in r²SCAN+rVV10 was typically 35 to 45% narrower than by G₀W₀ in our tests."], "values": {"gap_slope_with_pressure_meV_per_GPa": -80.2, "gap_slope_with_log_volume_eV": 1.15, "least_direct_gap_slope_with_log_volume_eV": 1.1, "hydrostatic_bulk_modulus_GPa": 14.3}, "structure": {"cell": {"a": 9.84, "b": 5.827, "c": 9.382, "beta": 104.42}, "sites": [["C", "4e", 0.0637, 0.1981, 0.35], ["C", "4e", 0.1741, 0.2012, 0.2646], ["C", "4e", 0.4211, 0.215, 0.3177], ["H", "4e", 0.0399, 0.6993, 0.2265], ["H", "4e", 0.0728, 0.1515, 0.9211], ["H", "4e", 0.0729, 0.0434, 0.4173], ["H", "4e", 0.1701, 0.1445, 0.6982], ["H", "4e", 0.1693, 0.0502, 0.195], ["H", "4e", 0.473, 0.7363, 0.4589], ["O", "4e", 0.2387, 0.6951, 0.4665], ["O", "4e", 0.3038, 0.705, 0.1965], ["O", "4e", 0.3101, 0.1995, 0.3723], ["O", "4e", 0.4211, 0.2119, 0.1887], ["N", "4e", 0.3263, 0.75, 0.0777], ["N", "4e", 0.4618, 0.7372, 0.0634]], "relaxed_in": "r²SCAN+rVV10", "starting_structure": "a measured one from the Crystallography Open Database"}, "ground_state": {"method": "r²SCAN+rVV10", "program": "dft", "energy_above_hull_meV_per_atom": 425, "band_gap_eV": 4.14, "magnetic_order": "none"}, "notes_on_the_results": {"notes": ["With 2% less and more volume (steps of 0.02 in ln V), and the shape and atoms relaxed, the pressure changes by +0.31 and −0.26 GPa, which is a bulk modulus of 14.3 GPa. Each 1% of volume changes a by 0.22%, b by 0.49% and c by 0.25%, and the angles too.", "The r²SCAN+rVV10 gap changes by −24 meV when squeezed and by +22 meV when stretched, so dE/d ln V is 1.15 eV and dE/dP is −80.2 meV per GPa.", "The least direct gap changes by −23 meV when squeezed and by +21 meV when stretched, so its dE/d ln V is 1.10 eV and its dE/dP is −76.6 meV per GPa.", "The remaining notes are on the crystal's structure and ground state.", "Its volume ends 6% smaller than in the measured structure from which it began. The calculation leaves out thermal and zero-point expansion."]}, "run_times": {"this_property": ["r²SCAN+rVV10 relaxation in a fixed cell, 9 runs (60 atoms, 80 k-points): from 25 s (1 step) to 2.8 min (10 steps) on 16 vCPUs (Intel Xeon), summing to 10 min.", "r²SCAN+rVV10 single point with band energies, 3 runs (60 atoms, bands at 39 k-points): from 23 s (24 k-points) to 26 s (16 k-points) on 16 vCPUs (Intel Xeon), summing to 73 s.", "Together these used 3.0 vCPU-hours."]}}